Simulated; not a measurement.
{"formula": "Ba2CrH7", "space_group": "C2/c", "property": "relaxed structure and formation energy", "method": {"name": "r²SCAN", "program": "dft", "known_error": "On compounds other than oxides and halides in our tests, it missed measured formation enthalpies by 0.06 eV per atom and volumes by 1.6% on average. Its competing phases and elements may have used any of our builds. Put on one zero, their energies agreed within 0.13 meV per atom in nine of ten, but about one magnetic run in fifty ended in another state."}, "notes": ["A learned potential took the relaxation's first steps, and DFT finished it. No distortion of lower symmetry was looked for, except any that an order of spins or orbitals brings, so the crystal may be unstable against one.", "The hull is built from a list of measured and predicted phases of these elements, in the same method. Most of those were relaxed by a learned potential and then loosely by DFT, which in a few left the potential's cell as it was.", "In our tests the cohesive energies of 22 transition metals missed by 0.4 eV per atom on average, and a compound carries its elements' errors in proportion.", "The formation energy leaves out zero-point energy, which matters with so much hydrogen.", "A label such as Ba1 counts that element's sites, in the structure's order.", "The formation energy is relative to bcc Ba, antiferromagnetic bcc Cr and H₂ molecules.", "Our list of phases has no other structure of this formula, so none was compared.", "Its gap is called direct or indirect in the zone of the magnetic cell, which is twice as large as the crystal's primitive cell and folds its bands.", "r²SCAN can choose the wrong magnetic order, or give one to a crystal that really has none."], "caution": "Some of these results are doubtful; see the notes after them.", "structure": {"cell": {"a": 14.396, "b": 10.292, "c": 8.572, "beta": 114.04}, "sites": [["Ba", "8f", 0.0945, 0.1663, 0.025], ["Ba", "8f", 0.1435, 0.4279, 0.475], ["Cr", "8f", 0.1738, 0.1466, 0.7002], ["H", "8f", 0.0551, 0.399, 0.1266], ["H", "8f", 0.0825, 0.0476, 0.718], ["H", "8f", 0.1029, 0.151, 0.4809], ["H", "8f", 0.1024, 0.2788, 0.7216], ["H", "8f", 0.2375, 0.0088, 0.6866], ["H", "8f", 0.2368, 0.2548, 0.3259], ["H", "8f", 0.2459, 0.1447, 0.9166]], "relaxed_in": "r²SCAN", "before_relaxation": {"source": "a guess, made by putting other elements into another crystal's structure, and relaxing or resizing it with learned potentials", "space_group": "C2/c", "cell": {"a": 14.47, "b": 10.398, "c": 8.601, "beta": 114.13}, "sites": [["Ba", "8f", 0.0956, 0.1671, 0.026], ["Ba", "8f", 0.1437, 0.428, 0.4752], ["Cr", "8f", 0.173, 0.1454, 0.6982], ["H", "8f", 0.0553, 0.399, 0.1257], ["H", "8f", 0.0833, 0.0469, 0.7168], ["H", "8f", 0.1028, 0.1492, 0.4802], ["H", "8f", 0.1036, 0.2756, 0.722], ["H", "8f", 0.2368, 0.0093, 0.6854], ["H", "8f", 0.2386, 0.2559, 0.3278], ["H", "8f", 0.245, 0.1435, 0.9142]]}}, "values": {"formation_energy_eV_per_atom": -0.486, "energy_above_hull_meV_per_atom": 0, "cohesive_energy_eV_per_atom": 2.88, "band_gap_eV": 3.23, "gap_is_direct": false, "least_direct_gap_eV": 3.24, "density_g_per_cm3": 3.82, "volume_Å3_per_atom": 14.5, "magnetic_order": "antiferromagnetic", "kind_of_order_is_decided_in_this_method": true, "net_moment_μB_per_formula_unit": 0.0, "dimensions_of_bonding": 3, "is_polar": false, "nearest_neighbours_Å": {"Cr–H": 1.72, "Ba–H": 2.64}, "neighbours": {"Ba1": "11 H at 2.66 to 2.99 Å", "Ba2": "10 H at 2.64 to 2.91 Å", "Cr": "6 H (4 at 1.72, 1 at 1.74 and 1 at 1.76 Å) [CrH₆ octahedron, angles 87 to 93°]", "H1": "4 Ba at 2.64 to 2.80 Å", "H2, H4, H5, H6 and H7": "1 Cr at 1.72 to 1.76 Å and 3 Ba at 2.65 to 2.99 Å", "H3": "1 Cr at 1.74 Å and 2 Ba at 2.83 and 2.91 Å"}, "shortest_distances_of_other_pairs_Å": {"Ba–Cr": 3.41}, "lowest_mixture_of_other_formulas": [{"formula": "Ba3Cr2H12", "space_group": "P-3m1", "share_of_atoms": 0.85, "formation_energy_eV_per_atom": -0.433, "structure_is_by_analogy": true}, {"formula": "BaH2", "space_group": "Pnma", "share_of_atoms": 0.15, "formation_energy_eV_per_atom": -0.637, "structure_is_from": "the Materials Project"}], "energy_above_that_mixture_meV_per_atom": -23}, "notes_on_the_results": {"notes": ["Through its 11 H, Ba1 shares faces with 2 Ba and 2 Cr, edges with 6 Ba and 2 Cr, and corners with 3 Ba. Through its 10 H, Ba2 shares faces with 1 Ba and 1 Cr, edges with 9 Ba and 2 Cr, and a corner with 1 Ba. Through its 6 H, Cr shares faces with 3 Ba, and edges with 4 Ba.", "The relaxed crystal is itself among the listed phases, one built by analogy with a form of Ba₂AlH₇.", "Without a U, the gap in r²SCAN of a compound with moments on an open d shell can be several times too narrow."]}, "run_times": {"relaxation_and_ground_state": ["The learned potential PET-OMat, first guess at the structure, which DFT may not use (40 atoms): 13 s on 4 vCPUs (AMD EPYC).", "r²SCAN single point, 17 runs: from 5 s (40 atoms, 24 k-points, light settings) to 43 s (40 atoms, 80 k-points, spin-polarised) on 16 vCPUs, summing to 4.2 min.", "r²SCAN relaxation (40 atoms, 24 k-points, spin-polarised, 5 steps): 14 s on 16 vCPUs (AMD EPYC).", "r²SCAN single point with band energies, 3 runs (80 atoms, 40 k-points, spin-polarised): from 52 s (bands at 27 k-points) to 69 s (bands at 56 k-points) on 16 vCPUs (AMD EPYC), summing to 3.1 min.", "Together these used 2.0 vCPU-hours."]}}